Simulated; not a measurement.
{"formula": "CoAs3", "space_group": "Im-3", "property": "the elastic constants, and the bulk, shear and Young's moduli", "method": {"name": "small strains, starting from the crystal as relaxed in BLYP", "program": "our DFT code", "run_in": "BLYP", "as_run": ["Our DFT code strained the relaxed crystal, in BLYP."], "in_general": "The cell is strained slightly along each independent direction, its atoms are relaxed, and the elastic constants are read from the stresses, in the ground state's own method and magnetic order. The moduli are Hill's means for a dense polycrystal at 0 K. They say how a perfect crystal gives at first, and nothing of when it yields or breaks. Our DFT code, VASP or ABINIT gives the forces and stresses, and our own scripts fit the constants to them. Outside our DFT code they also relax the atoms, and they correct VASP's stress for its cutoff."}, "notes": ["Our DFT code strained the relaxed crystal, in BLYP."], "values": {"bulk_modulus_in_GPa": 93, "shear_modulus_in_GPa": 74, "Young's_modulus_in_GPa": 176}, "structure": {"cell": {"a": 8.446}, "sites": [["Co", "8c", 0.25, 0.25, 0.25], ["As", "24g", 0, 0.1506, 0.3413]], "relaxed_in": "BLYP", "starting_structure": "a measured one from the Crystallography Open Database"}, "notes_on_the_results": {"notes": ["Elastic constants in GPa (atoms relaxed under strains of about 2%): C₁₁ = 204, C₁₂ = 37.4, C₄₄ = 68.7.", "A polycrystal, by Hill's mean: bulk modulus 92.9 GPa, shear modulus 74.2 GPa, Young's modulus 176 GPa, Poisson's ratio 0.18."]}, "run_times": {"this_calculation": ["Our DFT code, BLYP relaxation in a fixed cell for the elastic constants, 2 runs (16 atoms, 10×10×10 k-mesh): 2.2 min (4 steps) and 5.0 min (5 steps) on 16 vCPUs."]}}